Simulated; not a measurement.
{"formula": "NaSb", "space_group": "P2_1/c", "property": "the gap, split-off energies, and Rashba and valley splittings of an insulator", "method": {"name": "a study of the band edges with spin–orbit coupling, starting from the crystal as relaxed in r²SCAN+rVV10", "program": "dft", "settings": {"functional": "r2SCAN"}, "run_in": "r²SCAN with spin–orbit coupling", "as_run": ["The DFT code calculated the crystal again in r²SCAN with spin–orbit coupling, self-consistently and with no atom moved."], "in_general": "The DFT code finds the band edges self-consistently with spin–orbit coupling, on the ground state's structure. A Rashba or other linear coefficient is half the slope at which the spins' branches part, from where time reversal joins them. In r²SCAN, split-off energies lie typically 5% under the measurements in Carrier and Wei (arXiv:cond-mat/0403409). One giant Rashba splitting matches Sakano's photoemission (arXiv:1205.3005). The gaps are too narrow. The DFT code gives the levels and spins. Our own scripts take their differences and slopes, and take the crystal field out of a split-off energy by Hopfield's model."}, "notes": ["The DFT code calculated the crystal again in r²SCAN with spin–orbit coupling, self-consistently and with no atom moved.", "The crystal has an inversion, which with time reversal keeps every level twofold, so no band's spins are split."], "structure": {"cell": {"a": 6.731, "b": 6.299, "c": 12.37, "beta": 117.12}, "sites": [["Na", "4e", 0.23, 0.0999, 0.3263], ["Na", "4e", 0.233, 0.6625, 0.5404], ["Sb", "4e", 0.2911, 0.1617, 0.6036], ["Sb", "4e", 0.3049, 0.598, 0.2966]], "relaxed_in": "r²SCAN+rVV10", "starting_structure": "a measured one from the Crystallography Open Database"}, "values": {"band_gap_with_spin–orbit_coupling_in_r²SCAN_in_eV": 0.7, "split-off_energy_of_the_valence_edge_in_r²SCAN_in_eV": null, "spin_splitting_at_the_valence_edge_in_r²SCAN_in_meV": 0, "linear_coefficient_of_the_valence_edge's_spin_splitting_in_r²SCAN_in_eV_Å": 0, "share_of_Rashba's_pattern_in_the_valence_edge's_spins_in_r²SCAN_in_%": 0, "share_of_the_valence_edge's_spins_on_one_axis_in_r²SCAN_in_%": null, "overall_share_of_the_valence_edge's_spins_on_one_axis_in_r²SCAN_in_%": null, "split-off_energy_of_the_conduction_edge_in_r²SCAN_in_eV": null, "spin_splitting_at_the_conduction_edge_in_r²SCAN_in_meV": 0, "linear_coefficient_of_the_conduction_edge's_spin_splitting_in_r²SCAN_in_eV_Å": 0, "share_of_Rashba's_pattern_in_the_conduction_edge's_spins_in_r²SCAN_in_%": 0, "share_of_the_conduction_edge's_spins_on_one_axis_in_r²SCAN_in_%": null, "overall_share_of_the_conduction_edge's_spins_on_one_axis_in_r²SCAN_in_%": null, "valley_splitting_of_the_valence_edge_in_r²SCAN_in_meV": 0}, "notes_on_the_results": {"notes": ["Band gap with the coupling: 0.70 eV, indirect, from a point near k = (0.5, 0.38, 0) to a point near k = (0.27, 0, −0.04), against 0.71 eV without it. Here k is in the reciprocal axes of the conventional cell.", "Without the coupling, neither edge is a threefold level that lies clear of the other bands, so no split-off energy is given."]}, "run_times": {"this_calculation": ["r²SCAN single point, 2 runs (16 atoms): 22 s (24 k-points) and 28 s (90 k-points) on 4 vCPUs.", "r²SCAN single point with band energies, 4 runs (16 atoms, 48 k-points): from 12 s (bands at 10 k-points) to 1.9 min (bands at 65 k-points) on 4 vCPUs, summing to 4.3 min.", "r²SCAN+SOC single point with band energies (16 atoms, 36 k-points, with a search for the band edges over many further k-points): 32 s on 16 vCPUs (AMD EPYC).", "Together these used 29 vCPU-minutes."]}}